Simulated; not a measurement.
{"formula": "ZnGa2SeS3", "space_group": "P1", "property": "relaxed structure and formation energy", "method": {"name": "r²SCAN", "program": "dft", "known_error": "On compounds other than oxides and halides in our tests, it missed measured formation enthalpies by 0.06 eV per atom and volumes by 1.6% on average. Its competing phases and elements may have used any of our builds. Put on one zero, their energies agreed within 0.13 meV per atom in nine of ten, but about one magnetic run in fifty ended in another state."}, "notes": ["A learned potential took the relaxation's first steps, and DFT finished it. No distortion of lower symmetry was looked for, except any that an order of spins or orbitals brings, so the crystal may be unstable against one.", "The hull is built from a list of measured and predicted phases of these elements, in the same method. Most of those were relaxed by a learned potential and then loosely by DFT, which in a few left the potential's cell as it was.", "A label such as Ga1 counts that element's sites, in the structure's order.", "The formation energy is relative to hcp Zn, α-Ga, trigonal Se and orthorhombic S₈.", "Our list of phases has no other structure of this formula, so none was compared.", "The gap in r²SCAN is typically 20 to 30% too narrow, by our tests."], "values": {"formation_energy_eV_per_atom": -0.857, "energy_above_hull_meV_per_atom": 4, "cohesive_energy_eV_per_atom": 3.51, "band_gap_eV": 2.6, "gap_is_direct": true, "least_direct_gap_eV": 2.6, "density_g_per_cm3": 4.14, "volume_Å3_per_atom": 21.77, "magnetic_order": "none", "dimensions_of_bonding": 3, "is_polar": true, "nearest_neighbours_Å": {"Ga–S": 2.28, "Zn–S": 2.34, "Ga–Se": 2.4}, "neighbours": {"Zn": "3 S (1 at 2.34 and 2 at 2.35 Å) and 1 Se at 2.45 Å [ZnS₃Se tetrahedron]", "Ga1 and Ga2": "3 S at 2.28 to 2.30 Å and 1 Se at 2.40 Å [GaS₃Se tetrahedron, angles 106 to 114°]", "Se": "2 Ga at 2.40 Å and 1 Zn at 2.45 Å", "S1, S2 and S3": "2 Ga at 2.28 to 2.30 Å and 1 Zn at 2.34 to 2.35 Å"}, "shortest_distances_of_other_pairs_Å": {"Zn–Ga": 3.71, "Ga–Ga": 3.72}, "lowest_mixture_of_other_formulas": [{"formula": "ZnGa2S4", "space_group": "I-4", "share_of_atoms": 0.75, "formation_energy_eV_per_atom": -0.891, "structure_is_from": "the Materials Project"}, {"formula": "ZnGa2Se4", "space_group": "I-4", "share_of_atoms": 0.25, "formation_energy_eV_per_atom": -0.772, "structure_is_from": "the Materials Project"}], "energy_above_that_mixture_meV_per_atom": 4}, "structure": {"cell": {"a": 5.367, "b": 5.395, "c": 6.439, "alpha": 113.85, "beta": 113.92, "gamma": 90.7}, "sites": [["Zn", "1a", 0, 0, 0], ["Ga", "1a", 0.5099, 0.4934, 0.0032], ["Ga", "1a", 0.7643, 0.2554, 0.5097], ["Se", "1a", 0.3805, 0.8648, 0.2775], ["S", "1a", 0.1361, 0.1239, 0.7465], ["S", "1a", 0.6237, 0.6164, 0.7463], ["S", "1a", 0.8846, 0.3821, 0.2589]], "relaxed_in": "r²SCAN", "before_relaxation": {"source": "a calculated one from the Open Quantum Materials Database", "space_group": "P1", "cell": {"a": 5.393, "b": 5.407, "c": 6.473, "alpha": 113.77, "beta": 113.96, "gamma": 90.76}, "sites": [["Zn", "1a", 0, 0, 0], ["Ga", "1a", 0.5105, 0.4907, 0.0014], ["Ga", "1a", 0.7658, 0.2554, 0.509], ["Se", "1a", 0.3793, 0.8615, 0.2783], ["S", "1a", 0.1376, 0.1176, 0.7424], ["S", "1a", 0.6204, 0.6165, 0.7424], ["S", "1a", 0.8912, 0.3866, 0.261]]}}, "notes_on_the_results": {"notes": ["Through its 1 Se and 3 S, Zn shares corners with 8 Ga. Through its 1 Se and 3 S, each Ga shares corners with 4 Zn and 4 Ga (Ga–S/Se–Ga 106 to 109°).", "No moments survive from a start with parallel spins.", "The band gap is direct, at Γ."]}, "run_times": {"relaxation_and_ground_state": ["The learned potential PET-MAD, first guess at the structure, which DFT may not use (7 atoms): 16 s on 4 vCPUs (Intel Xeon).", "r²SCAN single point, 2 runs (7 atoms): 32 s (72 k-points, spin-polarised) and 39 s (294 k-points) on 4 vCPUs (AMD EPYC).", "r²SCAN relaxation (7 atoms, 72 k-points, 4 steps): 21 s on 4 vCPUs (AMD EPYC).", "r²SCAN single point with band energies (7 atoms, 72 k-points, bands at 245 k-points): 12 s on 16 vCPUs (AMD EPYC).", "r²SCAN single point with band energies (7 atoms, 72 k-points, bands at 7 k-points): 10 s on 4 vCPUs (AMD EPYC).", "Together these used 11 vCPU-minutes."]}}